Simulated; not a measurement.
{"formula": "SrReN3", "space_group": "C2/c", "property": "refractive index and optical absorption", "method": {"name": "r²SCAN by independent particles, moved to HSE06's gap, without excitons, local fields, phonons or spin–orbit coupling", "program": "dft", "known_error": "In our tests on 54 crystals with direct gaps over 1.2 eV, it missed the refractive index measured below the gap by 3% on average, while Abbe numbers were about a quarter too high, and absorption near the edge was often only half the measured."}, "notes": ["If p, d or f levels of Re form a band edge, spin–orbit coupling mixes them, which can brighten a weak or forbidden transition, though not one that parity forbids.", "The onsets share the error of HSE06's gap. In our tests on 150 semiconductors to which it gave 1 to 4 eV, HSE06 missed the measured gap by 0.3 eV on average, and was up to about 1 eV too narrow in ionic ones.", "Coordinates of k are in the reciprocal axes of the conventional cell.", "The remaining notes are on the crystal's structure and ground state.", "The gap in r²SCAN is typically 20 to 30% too narrow, by our tests."], "caution": "Some of these results are doubtful; see the notes after them.", "values": {"refractive_index_at_long_wavelengths": 2.46, "electronic_permittivity": 6.03, "refractive_index_at_589_nm": 2.65, "refractive_index_at_589_nm_by_polarisation": {"at 8° from a": 2.56, "along b": 2.58, "nearly perpendicular to the ab plane": 2.8}, "birefringence_at_long_wavelengths": 0.153, "birefringence_at_589_nm": 0.234, "abbe_number": 8.3, "onset_of_direct_absorption_at_1_per_μm_eV": 3.08, "onset_above_band_gap_eV": 0.07, "onset_of_direct_absorption_at_10_per_μm_eV": 3.13, "direct_absorption_at_589_nm_per_μm": 0, "efficiency_of_an_ideal_solar_cell_0.5_μm_thick_by_direct_absorption_percent": 3.6}, "structure": {"cell": {"a": 10.963, "b": 10.417, "c": 6.166, "beta": 106.34}, "sites": [["Sr", "4e", 0, 0.0921, 0.25], ["Sr", "4e", 0, 0.6829, 0.25], ["Re", "8f", 0.2103, 0.4136, 0.2527], ["N", "8f", 0.1242, 0.1085, 0.6663], ["N", "8f", 0.1372, 0.2679, 0.1664], ["N", "8f", 0.1547, 0.48, 0.4964]], "relaxed_in": "r²SCAN", "starting_structure": "a calculated one from the Materials Project"}, "ground_state": {"method": "r²SCAN", "program": "dft", "energy_above_hull_meV_per_atom": 0, "magnetic_order": "none"}, "notes_on_the_results": {"notes": ["Every transition is moved up by 0.69 eV, which makes the least direct gap 3.08 eV, as in HSE06. The band gap in HSE06 is 3.01 eV, and without phonons nothing is absorbed between the two.", "The transition across r²SCAN's least direct gap, at a point near k = (0.99, 0.05, −0.13), is weak: its Kane energy 2|p|²/m is 0.55 eV, as a mean over polarisations. The first transition at that point whose mean Kane energy is 1 eV or more lies 0.47 eV higher. But absorption is strong just above that gap, so the transition across the least direct gap doesn't describe the edge.", "The polarisations' onsets lie close together: their spread, from where one reaches 1 per μm to where all do, is 0.04 eV.", "Up to 10 eV, the mean ε₂, smoothed by 0.1 eV, has peaks of 6.8 at 3.5 eV, 9.2 at 4.6 eV, 5.4 at 5.7 eV and 4.9 at 7.5 eV.", "Sunlight (AM1.5G) offers 1.8 mA/cm² above the band gap of 3.01 eV, of which a film 500 nm thick on a mirror, with no reflection at its front, absorbs 1.5 by direct transitions. With only the radiative loss of a perfect absorber with that gap, a film's efficiency would be 3.6%.", "Spin–orbit coupling, which is left out, narrows the least direct gap by 0.05 eV, and may move the onsets by as much."]}, "run_times": {"this_property": ["HSE06 single point with band energies (20 atoms, 36 k-points, bands at 10 k-points): 21 s on 16 vCPUs (AMD EPYC 9R45).", "r²SCAN single point with independent-particle optics (20 atoms, 48 k-points, 24-point k-mesh for the optics, 189 bands, k·p interpolation between the k-points): 73 s on 4 vCPUs (AMD EPYC).", "r²SCAN single point with independent-particle optics (20 atoms, 48 k-points, 1 k-point for the optics, 71 empty bands): 25 s on 4 vCPUs (AMD EPYC).", "Together these used 12 vCPU-minutes."]}}